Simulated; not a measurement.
{"formula": "In2Ti2O7", "space_group": "C2/m", "property": "point defect", "of": {"defect": "interstitial O"}, "method": {"name": "HSE06 supercell at one k-point, with the atoms held where r²SCAN left them after a search in PBEsol, and corrected for its size", "program": "VASP 6.6.1, with our DFT code for the band gap and the permittivities, and pydefect 0.10.1 for the correction"}, "notes": ["Charges from +2 to −2 were calculated, in a supercell of 66 atoms whose images lie 10.4 Å apart. There, at one mean-value k-point, away from Γ, VASP relaxed 16 defect structures with PBEsol, and then, with r²SCAN, the best at each charge that the defect held. A relaxation stops, often at its first step in the second functional, once it is predicted to gain under 4 meV more in the first or 8 meV in the second, and that gain is counted. One that runs out of steps may have up to 50 meV left. The size correction (after Kumagai and Oba) uses a static permittivity of 10.6 to 18.1 by axis.", "Each charge's spin was chosen at a k-point that splits degenerate levels, and in PBEsol unless another came close there, so a higher one may be the true one. Only its likeliest places were calculated, so a lower one may have been missed. Only the nearest neighbours are listed, so longer bonds may be left out.", "In such a compound of Ti, HSE06's gap may be too wide as well as too narrow, and the levels' depths err with it.", "The remaining notes are on the crystal's structure and ground state.", "In a wide-gap oxide of Ti, V, Nb, Ta, Mo or W, the gap in r²SCAN is typically 0 to 15% below the measured edge of absorption, by our tests."], "caution": "Some of these results are doubtful; see the notes after them.", "structure": {"cell": {"a": 6.493, "b": 9.064, "c": 5.208, "beta": 100.72}, "sites": [["In", "4g", 0, 0.3117, 0], ["Ti", "4i", 0.2501, 0, 0.3994], ["O", "2c", 0, 0, 0.5], ["O", "4i", 0.429, 0, 0.7271], ["O", "8j", 0.2322, 0.1699, 0.2062]], "relaxed_in": "r²SCAN", "starting_structure": "a calculated one, made by putting other elements into a structure from the Materials Project or the Crystallography Open Database and relaxing it with the learned potential PET-OMat"}, "values": {"host_band_gap_eV": 4.86, "stable_charges": [2, 1, 0, -2], "transition_levels": [{"charges": "+2/+1", "above_valence_band_eV": 0.96, "below_conduction_band_eV": 3.9}, {"charges": "+1/0", "above_valence_band_eV": 1.27, "below_conduction_band_eV": 3.6}, {"charges": "0/-2", "above_valence_band_eV": 2.9, "below_conduction_band_eV": 1.96}]}, "ground_state": {"method": "r²SCAN", "program": "our DFT code", "energy_above_hull_meV_per_atom": 33, "magnetic_order": "none"}, "notes_on_the_results": {"notes": ["VASP then ran HSE06 on five of the defect's structures and on the perfect cell, with the atoms held. Those are the states that were stable in r²SCAN or might become so, and the hybrid hasn't tested any other charge. The valence-band top is the perfect cell's highest level, moved by r²SCAN's step from its k-point to the true top, and the gap of 4.9 eV is HSE06's by our DFT code.", "As the Fermi level rises through the gap, the defect's charge goes from +2 to +1, then 0, then −2. (+2/+1) lies 0.96 eV above the valence-band top and 3.90 eV below the conduction-band bottom. (+1/0) lies 1.27 eV above the valence-band top and 3.60 eV below the conduction-band bottom. (0/−2) lies 2.90 eV above the valence-band top and 1.96 eV below the conduction-band bottom. It takes more than one electron at once (negative U), and there the charge −1 lies 0.11 eV higher.", "Counting from the valence-band top, the study from r²SCAN's energies, in the same gap, has (+2/+1) at 0.84 eV; (+1/0) at 1.16 eV; (0/−2) at 2.68 eV.", "At a charge of −2, it has 2 Ti at 1.89 to 2.22 Å and 1 In at 2.26 Å. At a charge of 0, it has 1 O at 1.55 Å. At a charge of +1, with one unpaired electron and 89% of the atoms' spin on two O, it has 1 O at 1.38 Å. At a charge of +2, it has 2 O at 1.45 to 1.50 Å.", "At a charge of +1, HSE06 leaves a force of 1.7 eV/Å, net of any in the perfect cell, on an atom, so that state might gain up to some tenths of an eV by relaxing."], "on_the_method": {"known_error": "This sort of defect wasn't checked systematically, but donors' levels deeper than 0.1 eV were 0.3 eV from measured ones on average, and anion vacancies' 0.5 eV."}}, "run_times": {"this_property": ["Our DFT code, r²SCAN single point (11 atoms, 64 k-points): 7 s on 4 vCPUs (AMD EPYC).", "Our DFT code, HSE06 single point with band energies (11 atoms, 36 k-points, bands at 5 k-points): 35 s on 16 vCPUs (AMD EPYC).", "Our DFT code, r²SCAN single point with band energies (11 atoms, 144 k-points, bands at 4 k-points): 9 s on 4 vCPUs (AMD EPYC).", "Our DFT code, r²SCAN DFPT Γ-point phonons, permittivity and Born charges with their ground state (11 atoms, 64 k-points, further k-points of its own for the field's response): 20 s on 16 vCPUs (AMD EPYC).", "pydefect, finite-size charge corrections, 19 runs: 2 to 3 s each on 4 vCPUs, summing to 42 s.", "Its runs, timed or not, include those on the perfect crystal, and the semilocal search for the defect's structures."]}}